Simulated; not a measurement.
{"series": "the passivants of one O vacancy (at O71, a vacancy of O) in a stack of amorphous Hf₀.₅Zr₀.₅O₂ on amorphous SiO₂, by the passivant", "what_changes": "the passivant", "about": "These values are gathered from the members' own records, and the series may have further members that aren't given here. A pair of members is compared in the methods that have both. The methods disagree on it if two put it in opposite orders, each by more than any stated margin, and it's otherwise too close to tell if one is within that margin. Signs are counted likewise. A percentage is null where the mean size is within the margin. Agreement between methods doesn't show that they're right.", "quantities": [{"quantity": "the binding energy against the free atoms or radicals, in eV, with the Fermi level at mid-gap in amorphous Hf₀.₅Zr₀.₅O₂", "methods_and_checks": ["Plane-wave PAW DFT, with waves that fade out about a cutoff of 510 eV and end at 561, the one k-point (¼, ¼, ¼) and 0.01 eV of Gaussian smearing. The meta-GGA r²SCAN and the screened hybrid HSE06 each relaxed all the atoms, at a fixed lattice. The learned potential PET-MAD proposed the forms. Each defect is in its lowest held charge, and a group such as OH is whole unless a note says otherwise. A layer's band edges are calculated apart, in the same functional on a k-mesh, and lined up by the potential at its inner atoms. They are the bulk material's, and lack a thin layer's confinement, though a monolayer's are those of the lone sheet. A crystal's have r²SCAN's shift from spin–orbit coupling, which nothing else has, and a glass's lie in the tails of its bands. Against 10 measured activation energies of H₂'s reaction with dangling bonds and of the H's loss, with zero-point terms, HSE06 was 0.35 eV off on average (16% of their size). That missed our marks, but beat predicting no change between like cases. The others' mean misses were: HISS 0.36 eV (17%), r²SCAN 0.39 eV (18%). At the Si and Ge of a channel, its barriers counted from H₂ in the gas were on average 0.33 eV too low (21%), and its energies to free an H atom 0.48 eV too high (18%). Some of the measured barriers count from H₂ dissolved in the oxide, which could move that first error by 0.1 eV (6%) either way. Those are all in Si, SiGe, SiC or SiO₂, and no other material's, passivant's or step's energy was checked. r²SCAN's anharmonic X–H stretches were on average 2.6% from 12 measured ones, some of them on free surfaces. That failed our check, as it did no better between like cases than predicting no change. Against 10 measured levels of dangling bonds at Si and SiC under SiO₂, HSE06 was 0.58 eV off on average (28% of the gap). That failed our check, as it did no better between like cases than predicting no change. On Si its +1/0 levels were on average 0.31 eV too low (28%), and its 0/−1 levels 0.13 eV too high (12%). On SiC those of a C adatom over a second-layer C, which may not be the measured centre, were 2.01 eV too high (62%). Against 46 measured levels of main-group defects in bulk crystals, placed in the middle of such stacks' channels, HSE06 gave a value for 43, and was 0.13 eV off on average (7% of the gap). That missed our marks, but beat predicting no change between like cases. Against 24 measured levels of transition metals placed likewise, HSE06 was 0.18 eV off on average (13% of the gap). That passed our check. Against 9 measured levels in insulators, which are less surely assigned, HSE06 gave a value for 7, and was 0.54 eV off on average (8% of the insulator's calculated gap), mostly too low. That missed our marks, but beat predicting no change between like cases. Against 36 measured valence offsets at insulators, HSE06 was 0.73 eV off on average (36% of their size), mostly too low. That missed our marks, but beat predicting no change between like cases. HSE06's isotropic hyperfine couplings were a median of 22% from 9 measured ones. That missed our marks, but beat predicting no change between like cases."], "members": [{"member": "F", "note": "At mid-gap HSE06 has the charge +2 when bare, and +1 with the passivant. With the passivant: In HSE06 these atoms have left their sites in the clean stack, by up to 1.5 Å: in charge −1, F226. The energies and levels of such a charge include that rearrangement.", "HSE06": 5.45, "HISS": 5.55, "r²SCAN": 5.99}, {"member": "H", "note": "At mid-gap HSE06 has the charge +2 when bare, and +1 with the passivant. In HSE06's charge +3 the passivant has left the vacancy's neighbours, and bonds only to O91. The vacancy has itself moved or spread, so that charge's energies and levels include a rearrangement. In HSE06's charge +2 the passivant has left the vacancy's neighbours, and bonds only to O91. The vacancy has itself moved or spread, so that charge's energies and levels include a rearrangement. With the passivant: In HSE06 these atoms have left their sites in the clean stack, by up to 2.5 Å: in charge +3 and +2, O91 and Si131; in charge −1, H226. The energies and levels of such a charge include that rearrangement. With the passivant: In charge 0 the atoms ended in different forms in HSE06 and r²SCAN, so part of their difference is one of structure.", "HSE06": 2.6, "HISS": 2.76, "r²SCAN": 2.97}], "agreement": {"margin": 0.05, "all methods": {"on_each_member's_sign": {"agree": 2, "disagree": 0}, "on_each_pair's_order": {"agree": 1, "disagree": 0}}, "HISS against HSE06": {"on_each_member's_sign": {"agree": 2, "disagree": 0}, "on_each_pair's_order": {"agree": 1, "disagree": 0}, "mean_difference": 0.13, "mean_absolute_difference_as_percent_of_the_mean_size": 3.2, "mean_absolute_difference_in_changes_between_members_as_percent_of_their_mean_size": 2.1}, "r²SCAN against HSE06": {"on_each_member's_sign": {"agree": 2, "disagree": 0}, "on_each_pair's_order": {"agree": 1, "disagree": 0}, "mean_difference": 0.455, "mean_absolute_difference_as_percent_of_the_mean_size": 11.3, "mean_absolute_difference_in_changes_between_members_as_percent_of_their_mean_size": 6.0}}}, {"quantity": "the energy that passivation takes up, in eV, with atoms exchanged with their elements and the Fermi level at mid-gap in amorphous Hf₀.₅Zr₀.₅O₂", "methods_and_checks": ["Plane-wave PAW DFT, with waves that fade out about a cutoff of 510 eV and end at 561, the one k-point (¼, ¼, ¼) and 0.01 eV of Gaussian smearing. The meta-GGA r²SCAN and the screened hybrid HSE06 each relaxed all the atoms, at a fixed lattice. The learned potential PET-MAD proposed the forms. Each defect is in its lowest held charge, and a group such as OH is whole unless a note says otherwise. A layer's band edges are calculated apart, in the same functional on a k-mesh, and lined up by the potential at its inner atoms. They are the bulk material's, and lack a thin layer's confinement, though a monolayer's are those of the lone sheet. A crystal's have r²SCAN's shift from spin–orbit coupling, which nothing else has, and a glass's lie in the tails of its bands. Against 10 measured activation energies of H₂'s reaction with dangling bonds and of the H's loss, with zero-point terms, HSE06 was 0.35 eV off on average (16% of their size). That missed our marks, but beat predicting no change between like cases. The others' mean misses were: HISS 0.36 eV (17%), r²SCAN 0.39 eV (18%). At the Si and Ge of a channel, its barriers counted from H₂ in the gas were on average 0.33 eV too low (21%), and its energies to free an H atom 0.48 eV too high (18%). Some of the measured barriers count from H₂ dissolved in the oxide, which could move that first error by 0.1 eV (6%) either way. Those are all in Si, SiGe, SiC or SiO₂, and no other material's, passivant's or step's energy was checked. r²SCAN's anharmonic X–H stretches were on average 2.6% from 12 measured ones, some of them on free surfaces. That failed our check, as it did no better between like cases than predicting no change. Against 10 measured levels of dangling bonds at Si and SiC under SiO₂, HSE06 was 0.58 eV off on average (28% of the gap). That failed our check, as it did no better between like cases than predicting no change. On Si its +1/0 levels were on average 0.31 eV too low (28%), and its 0/−1 levels 0.13 eV too high (12%). On SiC those of a C adatom over a second-layer C, which may not be the measured centre, were 2.01 eV too high (62%). Against 46 measured levels of main-group defects in bulk crystals, placed in the middle of such stacks' channels, HSE06 gave a value for 43, and was 0.13 eV off on average (7% of the gap). That missed our marks, but beat predicting no change between like cases. Against 24 measured levels of transition metals placed likewise, HSE06 was 0.18 eV off on average (13% of the gap). That passed our check. Against 9 measured levels in insulators, which are less surely assigned, HSE06 gave a value for 7, and was 0.54 eV off on average (8% of the insulator's calculated gap), mostly too low. That missed our marks, but beat predicting no change between like cases. Against 36 measured valence offsets at insulators, HSE06 was 0.73 eV off on average (36% of their size), mostly too low. That missed our marks, but beat predicting no change between like cases. HSE06's isotropic hyperfine couplings were a median of 22% from 9 measured ones. That missed our marks, but beat predicting no change between like cases."], "members": [{"member": "F", "note": "At mid-gap HSE06 has the charge +2 when bare, and +1 with the passivant. With the passivant: In HSE06 these atoms have left their sites in the clean stack, by up to 1.5 Å: in charge −1, F226. The energies and levels of such a charge include that rearrangement.", "HSE06": -4.68, "HISS": -4.9, "r²SCAN": -5.13}, {"member": "H", "note": "At mid-gap HSE06 has the charge +2 when bare, and +1 with the passivant. In HSE06's charge +3 the passivant has left the vacancy's neighbours, and bonds only to O91. The vacancy has itself moved or spread, so that charge's energies and levels include a rearrangement. In HSE06's charge +2 the passivant has left the vacancy's neighbours, and bonds only to O91. The vacancy has itself moved or spread, so that charge's energies and levels include a rearrangement. With the passivant: In HSE06 these atoms have left their sites in the clean stack, by up to 2.5 Å: in charge +3 and +2, O91 and Si131; in charge −1, H226. The energies and levels of such a charge include that rearrangement. With the passivant: In charge 0 the atoms ended in different forms in HSE06 and r²SCAN, so part of their difference is one of structure.", "HSE06": -0.33, "HISS": -0.5, "r²SCAN": -0.63}], "agreement": {"margin": 0.05, "all methods": {"on_each_member's_sign": {"agree": 2, "disagree": 0}, "on_each_pair's_order": {"agree": 1, "disagree": 0}}, "HISS against HSE06": {"on_each_member's_sign": {"agree": 2, "disagree": 0}, "on_each_pair's_order": {"agree": 1, "disagree": 0}, "mean_difference": -0.195, "mean_absolute_difference_as_percent_of_the_mean_size": 7.8, "mean_absolute_difference_in_changes_between_members_as_percent_of_their_mean_size": 1.1}, "r²SCAN against HSE06": {"on_each_member's_sign": {"agree": 2, "disagree": 0}, "on_each_pair's_order": {"agree": 1, "disagree": 0}, "mean_difference": -0.375, "mean_absolute_difference_as_percent_of_the_mean_size": 15.0, "mean_absolute_difference_in_changes_between_members_as_percent_of_their_mean_size": 3.4}}}, {"quantity": "the level +1/0 with the passivant, in eV over the valence edge of amorphous Hf₀.₅Zr₀.₅O₂", "methods_and_checks": ["Plane-wave PAW DFT, with waves that fade out about a cutoff of 510 eV and end at 561, the one k-point (¼, ¼, ¼) and 0.01 eV of Gaussian smearing. The meta-GGA r²SCAN and the screened hybrid HSE06 each relaxed all the atoms, at a fixed lattice. The learned potential PET-MAD proposed the forms. Each defect is in its lowest held charge, and a group such as OH is whole unless a note says otherwise. A layer's band edges are calculated apart, in the same functional on a k-mesh, and lined up by the potential at its inner atoms. They are the bulk material's, and lack a thin layer's confinement, though a monolayer's are those of the lone sheet. A crystal's have r²SCAN's shift from spin–orbit coupling, which nothing else has, and a glass's lie in the tails of its bands. Against 10 measured activation energies of H₂'s reaction with dangling bonds and of the H's loss, with zero-point terms, HSE06 was 0.35 eV off on average (16% of their size). That missed our marks, but beat predicting no change between like cases. The others' mean misses were: HISS 0.36 eV (17%), r²SCAN 0.39 eV (18%). At the Si and Ge of a channel, its barriers counted from H₂ in the gas were on average 0.33 eV too low (21%), and its energies to free an H atom 0.48 eV too high (18%). Some of the measured barriers count from H₂ dissolved in the oxide, which could move that first error by 0.1 eV (6%) either way. Those are all in Si, SiGe, SiC or SiO₂, and no other material's, passivant's or step's energy was checked. r²SCAN's anharmonic X–H stretches were on average 2.6% from 12 measured ones, some of them on free surfaces. That failed our check, as it did no better between like cases than predicting no change. Against 10 measured levels of dangling bonds at Si and SiC under SiO₂, HSE06 was 0.58 eV off on average (28% of the gap). That failed our check, as it did no better between like cases than predicting no change. On Si its +1/0 levels were on average 0.31 eV too low (28%), and its 0/−1 levels 0.13 eV too high (12%). On SiC those of a C adatom over a second-layer C, which may not be the measured centre, were 2.01 eV too high (62%). Against 46 measured levels of main-group defects in bulk crystals, placed in the middle of such stacks' channels, HSE06 gave a value for 43, and was 0.13 eV off on average (7% of the gap). That missed our marks, but beat predicting no change between like cases. Against 24 measured levels of transition metals placed likewise, HSE06 was 0.18 eV off on average (13% of the gap). That passed our check. Against 9 measured levels in insulators, which are less surely assigned, HSE06 gave a value for 7, and was 0.54 eV off on average (8% of the insulator's calculated gap), mostly too low. That missed our marks, but beat predicting no change between like cases. Against 36 measured valence offsets at insulators, HSE06 was 0.73 eV off on average (36% of their size), mostly too low. That missed our marks, but beat predicting no change between like cases. HSE06's isotropic hyperfine couplings were a median of 22% from 9 measured ones. That missed our marks, but beat predicting no change between like cases."], "members": [{"member": "F", "note": "In HSE06 these two charges are never the lowest together. With the passivant: In HSE06 these atoms have left their sites in the clean stack, by up to 1.5 Å: in charge −1, F226. The energies and levels of such a charge include that rearrangement.", "HSE06": 4.68, "HISS": 5.28, "TASK": 4.47, "r²SCAN": 3.87}, {"member": "H", "note": "In HSE06 these two charges are never the lowest together. In HSE06's charge +3 the passivant has left the vacancy's neighbours, and bonds only to O91. The vacancy has itself moved or spread, so that charge's energies and levels include a rearrangement. In HSE06's charge +2 the passivant has left the vacancy's neighbours, and bonds only to O91. The vacancy has itself moved or spread, so that charge's energies and levels include a rearrangement. With the passivant: In HSE06 these atoms have left their sites in the clean stack, by up to 2.5 Å: in charge +3 and +2, O91 and Si131; in charge −1, H226. The energies and levels of such a charge include that rearrangement. With the passivant: In charge 0 the atoms ended in different forms in HSE06 and r²SCAN, so part of their difference is one of structure.", "HSE06": 4.59, "HISS": 5.15, "TASK": 4.38, "r²SCAN": 3.79}], "agreement": {"margin": 0.05, "HISS against HSE06": {"on_each_member's_sign": {"agree": 2, "disagree": 0}, "on_each_pair's_order": {"agree": 1, "disagree": 0}, "mean_difference": 0.58, "mean_absolute_difference_as_percent_of_the_mean_size": 12.5, "mean_absolute_difference_in_changes_between_members_as_percent_of_their_mean_size": 44.4}, "TASK against HSE06": {"on_each_member's_sign": {"agree": 2, "disagree": 0}, "on_each_pair's_order": {"agree": 1, "disagree": 0}, "mean_difference": -0.21, "mean_absolute_difference_as_percent_of_the_mean_size": 4.5, "mean_absolute_difference_in_changes_between_members_as_percent_of_their_mean_size": 0.0}, "r²SCAN against HSE06": {"on_each_member's_sign": {"agree": 2, "disagree": 0}, "on_each_pair's_order": {"agree": 1, "disagree": 0}, "mean_difference": -0.805, "mean_absolute_difference_as_percent_of_the_mean_size": 17.4, "mean_absolute_difference_in_changes_between_members_as_percent_of_their_mean_size": 11.1}}}, {"quantity": "the level +1/−1 with the passivant, in eV over the valence edge of amorphous Hf₀.₅Zr₀.₅O₂", "methods_and_checks": ["Plane-wave PAW DFT, with waves that fade out about a cutoff of 510 eV and end at 561, the one k-point (¼, ¼, ¼) and 0.01 eV of Gaussian smearing. The meta-GGA r²SCAN and the screened hybrid HSE06 each relaxed all the atoms, at a fixed lattice. The learned potential PET-MAD proposed the forms. Each defect is in its lowest held charge, and a group such as OH is whole unless a note says otherwise. A layer's band edges are calculated apart, in the same functional on a k-mesh, and lined up by the potential at its inner atoms. They are the bulk material's, and lack a thin layer's confinement, though a monolayer's are those of the lone sheet. A crystal's have r²SCAN's shift from spin–orbit coupling, which nothing else has, and a glass's lie in the tails of its bands. Against 10 measured activation energies of H₂'s reaction with dangling bonds and of the H's loss, with zero-point terms, HSE06 was 0.35 eV off on average (16% of their size). That missed our marks, but beat predicting no change between like cases. The others' mean misses were: HISS 0.36 eV (17%), r²SCAN 0.39 eV (18%). At the Si and Ge of a channel, its barriers counted from H₂ in the gas were on average 0.33 eV too low (21%), and its energies to free an H atom 0.48 eV too high (18%). Some of the measured barriers count from H₂ dissolved in the oxide, which could move that first error by 0.1 eV (6%) either way. Those are all in Si, SiGe, SiC or SiO₂, and no other material's, passivant's or step's energy was checked. r²SCAN's anharmonic X–H stretches were on average 2.6% from 12 measured ones, some of them on free surfaces. That failed our check, as it did no better between like cases than predicting no change. Against 10 measured levels of dangling bonds at Si and SiC under SiO₂, HSE06 was 0.58 eV off on average (28% of the gap). That failed our check, as it did no better between like cases than predicting no change. On Si its +1/0 levels were on average 0.31 eV too low (28%), and its 0/−1 levels 0.13 eV too high (12%). On SiC those of a C adatom over a second-layer C, which may not be the measured centre, were 2.01 eV too high (62%). Against 46 measured levels of main-group defects in bulk crystals, placed in the middle of such stacks' channels, HSE06 gave a value for 43, and was 0.13 eV off on average (7% of the gap). That missed our marks, but beat predicting no change between like cases. Against 24 measured levels of transition metals placed likewise, HSE06 was 0.18 eV off on average (13% of the gap). That passed our check. Against 9 measured levels in insulators, which are less surely assigned, HSE06 gave a value for 7, and was 0.54 eV off on average (8% of the insulator's calculated gap), mostly too low. That missed our marks, but beat predicting no change between like cases. Against 36 measured valence offsets at insulators, HSE06 was 0.73 eV off on average (36% of their size), mostly too low. That missed our marks, but beat predicting no change between like cases. HSE06's isotropic hyperfine couplings were a median of 22% from 9 measured ones. That missed our marks, but beat predicting no change between like cases."], "members": [{"member": "F", "note": "With the passivant: In HSE06 these atoms have left their sites in the clean stack, by up to 1.5 Å: in charge −1, F226. The energies and levels of such a charge include that rearrangement.", "HSE06": 3.99, "HISS": 4.61, "TASK": 3.67, "r²SCAN": 3.2}, {"member": "H", "note": "In HSE06's charge +3 the passivant has left the vacancy's neighbours, and bonds only to O91. The vacancy has itself moved or spread, so that charge's energies and levels include a rearrangement. In HSE06's charge +2 the passivant has left the vacancy's neighbours, and bonds only to O91. The vacancy has itself moved or spread, so that charge's energies and levels include a rearrangement. With the passivant: In HSE06 these atoms have left their sites in the clean stack, by up to 2.5 Å: in charge +3 and +2, O91 and Si131; in charge −1, H226. The energies and levels of such a charge include that rearrangement. With the passivant: In charge 0 the atoms ended in different forms in HSE06 and r²SCAN, so part of their difference is one of structure.", "HSE06": 3.96, "HISS": 4.59, "TASK": 3.56, "r²SCAN": 3.2}], "agreement": {"margin": 0.05, "HISS against HSE06": {"on_each_member's_sign": {"agree": 2, "disagree": 0}, "on_each_pair's_order": {"agree": 0, "disagree": 0, "too_close_to_tell": 1}, "mean_difference": 0.625, "mean_absolute_difference_as_percent_of_the_mean_size": 15.7, "mean_absolute_difference_in_changes_between_members_as_percent_of_their_mean_size": null}, "TASK against HSE06": {"on_each_member's_sign": {"agree": 2, "disagree": 0}, "on_each_pair's_order": {"agree": 0, "disagree": 0, "too_close_to_tell": 1}, "mean_difference": -0.36, "mean_absolute_difference_as_percent_of_the_mean_size": 9.1, "mean_absolute_difference_in_changes_between_members_as_percent_of_their_mean_size": null}, "r²SCAN against HSE06": {"on_each_member's_sign": {"agree": 2, "disagree": 0}, "on_each_pair's_order": {"agree": 0, "disagree": 0, "too_close_to_tell": 1}, "mean_difference": -0.775, "mean_absolute_difference_as_percent_of_the_mean_size": 19.5, "mean_absolute_difference_in_changes_between_members_as_percent_of_their_mean_size": null}}}, {"quantity": "the level 0/−1 with the passivant, in eV over the valence edge of amorphous Hf₀.₅Zr₀.₅O₂", "methods_and_checks": ["Plane-wave PAW DFT, with waves that fade out about a cutoff of 510 eV and end at 561, the one k-point (¼, ¼, ¼) and 0.01 eV of Gaussian smearing. The meta-GGA r²SCAN and the screened hybrid HSE06 each relaxed all the atoms, at a fixed lattice. The learned potential PET-MAD proposed the forms. Each defect is in its lowest held charge, and a group such as OH is whole unless a note says otherwise. A layer's band edges are calculated apart, in the same functional on a k-mesh, and lined up by the potential at its inner atoms. They are the bulk material's, and lack a thin layer's confinement, though a monolayer's are those of the lone sheet. A crystal's have r²SCAN's shift from spin–orbit coupling, which nothing else has, and a glass's lie in the tails of its bands. Against 10 measured activation energies of H₂'s reaction with dangling bonds and of the H's loss, with zero-point terms, HSE06 was 0.35 eV off on average (16% of their size). That missed our marks, but beat predicting no change between like cases. The others' mean misses were: HISS 0.36 eV (17%), r²SCAN 0.39 eV (18%). At the Si and Ge of a channel, its barriers counted from H₂ in the gas were on average 0.33 eV too low (21%), and its energies to free an H atom 0.48 eV too high (18%). Some of the measured barriers count from H₂ dissolved in the oxide, which could move that first error by 0.1 eV (6%) either way. Those are all in Si, SiGe, SiC or SiO₂, and no other material's, passivant's or step's energy was checked. r²SCAN's anharmonic X–H stretches were on average 2.6% from 12 measured ones, some of them on free surfaces. That failed our check, as it did no better between like cases than predicting no change. Against 10 measured levels of dangling bonds at Si and SiC under SiO₂, HSE06 was 0.58 eV off on average (28% of the gap). That failed our check, as it did no better between like cases than predicting no change. On Si its +1/0 levels were on average 0.31 eV too low (28%), and its 0/−1 levels 0.13 eV too high (12%). On SiC those of a C adatom over a second-layer C, which may not be the measured centre, were 2.01 eV too high (62%). Against 46 measured levels of main-group defects in bulk crystals, placed in the middle of such stacks' channels, HSE06 gave a value for 43, and was 0.13 eV off on average (7% of the gap). That missed our marks, but beat predicting no change between like cases. Against 24 measured levels of transition metals placed likewise, HSE06 was 0.18 eV off on average (13% of the gap). That passed our check. Against 9 measured levels in insulators, which are less surely assigned, HSE06 gave a value for 7, and was 0.54 eV off on average (8% of the insulator's calculated gap), mostly too low. That missed our marks, but beat predicting no change between like cases. Against 36 measured valence offsets at insulators, HSE06 was 0.73 eV off on average (36% of their size), mostly too low. That missed our marks, but beat predicting no change between like cases. HSE06's isotropic hyperfine couplings were a median of 22% from 9 measured ones. That missed our marks, but beat predicting no change between like cases."], "members": [{"member": "F", "note": "In HSE06 these two charges are never the lowest together. With the passivant: In HSE06 these atoms have left their sites in the clean stack, by up to 1.5 Å: in charge −1, F226. The energies and levels of such a charge include that rearrangement.", "HSE06": 3.31, "HISS": 3.95, "TASK": 2.87, "r²SCAN": 2.54}, {"member": "H", "note": "In HSE06 these two charges are never the lowest together. In HSE06's charge +3 the passivant has left the vacancy's neighbours, and bonds only to O91. The vacancy has itself moved or spread, so that charge's energies and levels include a rearrangement. In HSE06's charge +2 the passivant has left the vacancy's neighbours, and bonds only to O91. The vacancy has itself moved or spread, so that charge's energies and levels include a rearrangement. With the passivant: In HSE06 these atoms have left their sites in the clean stack, by up to 2.5 Å: in charge +3 and +2, O91 and Si131; in charge −1, H226. The energies and levels of such a charge include that rearrangement. With the passivant: In charge 0 the atoms ended in different forms in HSE06 and r²SCAN, so part of their difference is one of structure.", "HSE06": 3.34, "HISS": 4.03, "TASK": 2.75, "r²SCAN": 2.62}], "agreement": {"margin": 0.05, "HISS against HSE06": {"on_each_member's_sign": {"agree": 2, "disagree": 0}, "on_each_pair's_order": {"agree": 0, "disagree": 0, "too_close_to_tell": 1}, "mean_difference": 0.665, "mean_absolute_difference_as_percent_of_the_mean_size": 20.0, "mean_absolute_difference_in_changes_between_members_as_percent_of_their_mean_size": null}, "TASK against HSE06": {"on_each_member's_sign": {"agree": 2, "disagree": 0}, "on_each_pair's_order": {"agree": 0, "disagree": 0, "too_close_to_tell": 1}, "mean_difference": -0.515, "mean_absolute_difference_as_percent_of_the_mean_size": 15.5, "mean_absolute_difference_in_changes_between_members_as_percent_of_their_mean_size": null}, "r²SCAN against HSE06": {"on_each_member's_sign": {"agree": 2, "disagree": 0}, "on_each_pair's_order": {"agree": 0, "disagree": 0, "too_close_to_tell": 1}, "mean_difference": -0.745, "mean_absolute_difference_as_percent_of_the_mean_size": 22.4, "mean_absolute_difference_in_changes_between_members_as_percent_of_their_mean_size": null}}}]}